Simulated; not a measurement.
{"formula": "Ag2Pd(SO4)2", "space_group": "P-1", "property": "relaxed structure and formation energy", "method": {"name": "r²SCAN", "program": "dft", "known_error": "On oxides and halides in our tests, it missed measured formation enthalpies by 0.07 eV per atom and volumes by 1% on average. Its competing phases and elements may have used any of our builds. Put on one zero, their energies agreed within 0.13 meV per atom in nine of ten, but about one magnetic run in fifty ended in another state."}, "notes": ["A learned potential took the relaxation's first steps, and DFT finished it. No distortion of lower symmetry was looked for, except any that an order of spins or orbitals brings, so the crystal may be unstable against one.", "The hull is built from a list of measured and predicted phases of these elements, in the same method. Most of those were relaxed by a learned potential and then loosely by DFT, which in a few left the potential's cell as it was.", "In our tests the cohesive energies of 22 transition metals missed by 0.4 eV per atom on average, and a compound carries its elements' errors in proportion.", "A label such as O1 counts that element's sites, in the structure's order.", "Our list of phases has no other structure of this formula, so none was compared.", "r²SCAN puts Cu's and Ag's filled d levels too high, so such a compound's gap is typically 0.8 to 1.5 eV too narrow, and can close."], "structure": {"cell": {"a": 4.804, "b": 6.23, "c": 6.906, "alpha": 75.17, "beta": 83.06, "gamma": 67.78}, "sites": [["Ag", "2i", 0.3355, 0.2907, 0.2975], ["Pd", "1a", 0, 0, 0], ["S", "2i", 0.3825, 0.3004, 0.7842], ["O", "2i", 0.2175, 0.549, 0.6911], ["O", "2i", 0.2296, 0.2196, 0.9794], ["O", "2i", 0.32, 0.7069, 0.1554], ["O", "2i", 0.4257, 0.1389, 0.653]], "relaxed_in": "r²SCAN", "before_relaxation": {"source": "a guess, made by putting other elements into another crystal's structure, and relaxing or resizing it with learned potentials", "space_group": "P-1", "cell": {"a": 4.818, "b": 6.046, "c": 7.06, "alpha": 75.57, "beta": 86.67, "gamma": 70.11}, "sites": [["Ag", "2i", 0.2964, 0.2865, 0.3131], ["Pd", "1a", 0, 0, 0], ["S", "2i", 0.3862, 0.2996, 0.7839], ["O", "2i", 0.2286, 0.5512, 0.6833], ["O", "2i", 0.2409, 0.2232, 0.9731], ["O", "2i", 0.3154, 0.7037, 0.1561], ["O", "2i", 0.4133, 0.1304, 0.6617]]}}, "values": {"formation_energy_eV_per_atom": -1.031, "energy_above_hull_meV_per_atom": 0, "cohesive_energy_eV_per_atom": 3.99, "band_gap_eV": 1.73, "gap_is_direct": false, "least_direct_gap_eV": 1.8, "density_g_per_cm3": 4.62, "volume_Å3_per_atom": 14.22, "magnetic_order": "none", "dimensions_of_bonding": 3, "is_polar": false, "nearest_neighbours_Å": {"S–O": 1.46, "Pd–O": 2.03, "Ag–O": 2.42}, "neighbours": {"Ag": "6 O at 2.42 to 2.71 Å", "Pd": "4 O at 2.03 Å [PdO₄ square, angles 85 to 95°]", "S": "4 O (2 at 1.46 and 2 at 1.52 Å)", "O1 and O4": "1 S at 1.46 Å and 2 Ag at 2.42 to 2.71 Å", "O2 and O3": "1 S at 1.52 Å, 1 Pd at 2.03 Å (S–O–Pd 121 to 125°) and 1 Ag at 2.49 to 2.50 Å"}, "shortest_distances_of_other_pairs_Å": {"Ag–Pd": 3.69, "Ag–Ag": 3.87}, "lowest_mixture_of_other_formulas": [{"formula": "Ag2SO4", "space_group": "Fddd", "share_of_atoms": 0.538, "formation_energy_eV_per_atom": -0.986, "structure_is_from": "the Materials Project"}, {"formula": "PdSO4", "space_group": "P4_2/m", "share_of_atoms": 0.462, "formation_energy_eV_per_atom": -1.07, "structure_is_from": "OQMD"}], "energy_above_that_mixture_meV_per_atom": -6}, "notes_on_the_results": {"notes": ["Through its 6 O, Ag shares edges with 1 Ag and 1 S, and corners with 2 Ag (Ag–O–Ag 137°), 2 Pd and 4 S. Through its 4 O, Pd shares corners with 4 Ag and 4 S. Through its 4 O, S shares an edge with 1 Ag, and corners with 4 Ag and 2 Pd.", "The formation energy is relative to fcc Ag, fcc Pd (ferromagnetic in r²SCAN, unlike the real metal; the moments lower that metal by about 10 meV per Pd atom), orthorhombic S₈ and O₂ molecules.", "No moments survive from a start with parallel spins.", "The band gap is indirect, from the zone-boundary point k = (0.5, 0.5, 0.5) to a point near k = (0.28, 0.62, 0.07). The least direct gap lies at a point near k = (0.29, 0.51, 0.47). Here k is in the reciprocal axes of the conventional cell."]}, "run_times": {"relaxation_and_ground_state": ["The learned potential PET-MAD, first guess at the structure, which DFT may not use (13 atoms): 12 s on 4 vCPUs (AMD EPYC).", "r²SCAN single point (13 atoms, 60 k-points, spin-polarised): 19 s on 4 vCPUs (AMD EPYC).", "r²SCAN single point (13 atoms, 240 k-points): 10 s on 16 vCPUs (AMD EPYC).", "r²SCAN relaxation (13 atoms, 60 k-points, 12 steps): 15 s on 16 vCPUs (AMD EPYC).", "r²SCAN single point with band energies, 2 runs (13 atoms, 60 k-points): 7 s (bands at 75 k-points) and 15 s (bands at 215 k-points) on 16 vCPUs (AMD EPYC).", "r²SCAN single point with band energies (13 atoms, 60 k-points, bands at 45 k-points): 12 s on 4 vCPUs (AMD EPYC).", "Together these used 15 vCPU-minutes."]}}